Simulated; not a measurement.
{"formula": "Y5ScPd6", "space_group": "Immm", "property": "optical response and colour of a metal", "method": {"name": "r²SCAN", "program": "dft", "known_error": "In our tests on 21 metals, its reflectance near 633 nm missed the measured one by 4 percentage points in the median, but by 19 to 28 in copper, TiN and AuAl₂, and in an earlier test by 38 in VN."}, "notes": ["The spectrum is that of independent particles, without local fields or spin–orbit coupling. The free electrons' damping isn't calculated, but taken as 0.1 eV. The transitions between bands are smeared by 0.1 eV, and their lifetimes, which would smooth peaks and dips, are left out.", "A reflectance is a flat surface's at normal incidence, and the colour is that of its mirror reflection in daylight. They and ε are means over polarisations. The film is free-standing and has that mean ε, and the sunlight is AM1.5G. The sphere is far smaller than the wavelength, and a value for a range is a mean over photon energy.", "The lowest plasmon is taken as the first energy at which ε₁ rises through zero with an ε₂ under 2, or under 5 if that zero is sharp. The strongest peak of energy loss can lie far higher. Over 8 eV ε₁ often grazes zero, so the plasmon can be many eV wide, and another zero could have counted. Its energy hasn't been tested against measurement."], "values": {"unscreened_plasma_energy_of_free_electrons_eV": 5.89, "least_unscreened_plasma_energy_over_polarisations_eV": 5.55, "polarisation_of_plasmon_and_onset": "none, as they are those of the mean ε", "lowest_plasmon_eV": 11.13, "interband_onset_eV": null, "reflectance_percent": {"450 nm": 35, "550 nm": 48, "633 nm": 61, "650 nm": 62}, "permittivity_at_633_nm": {"ε1": -6.8, "ε2": 8.5}, "interband_ε2": {"0.5 eV": 10, "0.75 eV": 4.7, "1 eV": 5.1, "1.25 eV": 12, "1.5 eV": 14, "2 eV": 7.6, "3 eV": 4.7, "5 eV": 9.7}, "plasmonic_quality_−ε1/ε2_at_633_nm": 0.8, "colour_CIELAB": {"L*": 75, "a*": 6, "b*": 17, "C*": 18}, "sunlight_absorbed_by_an_opaque_piece_percent": 39, "daylight_through_a_10_nm_film_percent": 50, "width_of_hyperbolic_range_eV": 0.0, "absorption_of_a_small_sphere_in_water_um2_per_um3": {"400 to 700 nm": 33, "700 to 1350 nm": 7.8}, "mean_interband_ε2_from_800_to_2500_nm": 8.5}, "structure": {"cell": {"a": 4.894, "b": 6.941, "c": 14.726}, "sites": [["Y", "2a", 0, 0, 0], ["Y", "4i", 0, 0, 0.3344], ["Y", "4j", 0.5, 0, 0.1668], ["Sc", "2d", 0.5, 0, 0.5], ["Pd", "4h", 0, 0.2377, 0.5], ["Pd", "8l", 0, 0.2599, 0.1594]], "relaxed_in": "r²SCAN", "starting_structure": "a calculated one from the Alexandria database"}, "ground_state": {"method": "r²SCAN", "program": "dft", "energy_above_hull_meV_per_atom": 39, "magnetic_order": "none"}, "notes_on_the_results": {"notes": ["The free electrons' plasma energy is 5.89 eV (6.0 along a, 6.1 along b and 5.5 along c). The mean ε₁ first rises through zero at 2.86 eV, but with an ε₂ of 5.5 that is too damped to count as a plasmon. The lowest zero that is sharp, or has little loss, is the plasmon at 11.13 eV.", "Up to 8 eV, the mean ε₂ of the transitions between bands has local peaks of 14 at 1.4 eV, 11 at 4.6 eV and 10 at 5.9 eV. It is already over 1 at 0.3 eV, the lowest energy that is looked at, so no onset is given. A clear window, in which it stays under 1 just above the plasmon, is looked for only where the plasmon lies under 5 eV.", "Between 0.5 and 5 eV, a small sphere of it in water absorbs with its most prominent peak at 2.90 eV, where its cross-section for each volume is 40 μm² per μm³ and ε is 0.08 + 5.4i. By 5 eV that cross-section has risen further, to 50. The sphere's plasmon needs ε₁ near −3.5 and a small ε₂.", "From 4.90 eV to 5.13 eV, ε₁ is negative for one polarisation and positive for another, and that is the widest of several such stretches. But to count as hyperbolic it has to be larger in size than ε₂ in both, and no such range is 0.05 eV wide. Within that stretch it comes nearest at 4.97 eV, where ε is −0.73 + 10i along a, 0.66 + 9.7i along b and −0.45 + 10i along c."]}, "run_times": {"this_property": ["r²SCAN single point with independent-particle optics (12 atoms, 243 k-points, 222 bands, k·p interpolation between the k-points): 3.9 min on 4 vCPUs (Intel Xeon)."]}}